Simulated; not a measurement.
{"formula": "YZn3N3", "space_group": "P6_3/mmc", "property": "shifts of the vibrations at Γ with pressure", "method": {"name": "harmonic modes at Γ, from force constants by perturbation theory in r²SCAN, in cells with 2% less and more volume, with the shape and atoms relaxed", "program": "The DFT code, with our own scripts for the modes and their slopes", "known_error": "In our tests on 14 insulators without moments, half of 62 measured slopes, all under 10 cm⁻¹ per GPa, were met within 0.4, and nine in ten within 1.1."}, "notes": ["A Grüneisen parameter is −d ln ν/d ln V, and a slope is that times the frequency over the bulk modulus, both at zero pressure and 0 K.", "In our tests, two codes' Grüneisen parameters differed by up to 0.15 for lines above 170 cm⁻¹, and mostly by up to 0.4 for those from 90 to 150, and none under 90 was compared. For a line near 90 cm⁻¹ that pressure softens fast, they were −5.9 and −4.4.", "Polar modes are taken at their transverse frequencies."], "values": {"highest_mode_slope_cm-1_per_GPa": 6.5, "highest_mode_gruneisen_parameter": 1.63, "least_gruneisen_parameter_of_modes_from_50_cm-1": -0.1, "modes": [{"frequency_cm-1": 56, "symmetry": "E2u", "allowed_in": "neither Raman nor infrared", "gruneisen_parameter": 0.1, "slope_cm-1_per_GPa": 0.0, "kinetic_energy_and_motion": "Y 46%, Zn 44%"}, {"frequency_cm-1": 66, "symmetry": "E2g", "allowed_in": "Raman", "gruneisen_parameter": 1.2, "slope_cm-1_per_GPa": 0.5, "kinetic_energy_and_motion": "Zn 87%"}, {"frequency_cm-1": 89, "symmetry": "E1u", "allowed_in": "infrared", "gruneisen_parameter": -0.1, "slope_cm-1_per_GPa": -0.1, "kinetic_energy_and_motion": "Zn 67%, Y 19%"}, {"frequency_cm-1": 110, "symmetry": "E1g", "allowed_in": "Raman", "gruneisen_parameter": 1.7, "slope_cm-1_per_GPa": 1.2, "kinetic_energy_and_motion": "Zn 98%"}, {"frequency_cm-1": 113, "symmetry": "E2g", "allowed_in": "Raman", "gruneisen_parameter": 0.9, "slope_cm-1_per_GPa": 0.7, "kinetic_energy_and_motion": "Zn 94%"}, {"frequency_cm-1": 114, "symmetry": "B1g", "allowed_in": "neither Raman nor infrared", "gruneisen_parameter": 1.2, "slope_cm-1_per_GPa": 0.8, "kinetic_energy_and_motion": "Zn 95%"}, {"frequency_cm-1": 127, "symmetry": "B2u", "allowed_in": "neither Raman nor infrared", "gruneisen_parameter": 2.0, "slope_cm-1_per_GPa": 1.6, "kinetic_energy_and_motion": "Y 56%, Zn 30%"}, {"frequency_cm-1": 134, "symmetry": "E1u", "allowed_in": "infrared", "gruneisen_parameter": 2.2, "slope_cm-1_per_GPa": 1.9, "kinetic_energy_and_motion": "Zn 53%, Y 47%"}, {"frequency_cm-1": 134, "symmetry": "E2u", "allowed_in": "neither Raman nor infrared", "gruneisen_parameter": 2.3, "slope_cm-1_per_GPa": 1.9, "kinetic_energy_and_motion": "Zn 53%, Y 47%"}, {"frequency_cm-1": 138, "symmetry": "A2u", "allowed_in": "infrared", "gruneisen_parameter": 0.7, "slope_cm-1_per_GPa": 0.6, "kinetic_energy_and_motion": "Zn 82%"}, {"frequency_cm-1": 190, "symmetry": "B1g", "allowed_in": "neither Raman nor infrared", "gruneisen_parameter": 0.77, "slope_cm-1_per_GPa": 0.9, "kinetic_energy_and_motion": "Zn 94%"}, {"frequency_cm-1": 241, "symmetry": "A1g", "allowed_in": "Raman", "gruneisen_parameter": 1.62, "slope_cm-1_per_GPa": 2.5, "kinetic_energy_and_motion": "Zn 96%"}, {"frequency_cm-1": 255, "symmetry": "A2u", "allowed_in": "infrared", "gruneisen_parameter": 0.9, "slope_cm-1_per_GPa": 1.5, "kinetic_energy_and_motion": "Zn 47%, Y 45%"}, {"frequency_cm-1": 286, "symmetry": "B2u", "allowed_in": "neither Raman nor infrared", "gruneisen_parameter": 1.22, "slope_cm-1_per_GPa": 2.2, "kinetic_energy_and_motion": "Zn 68%, Y 32%"}, {"frequency_cm-1": 330, "symmetry": "E1u", "allowed_in": "infrared", "gruneisen_parameter": 2.84, "slope_cm-1_per_GPa": 6.0, "kinetic_energy_and_motion": "N 88%; stretches Zn–N"}, {"frequency_cm-1": 331, "symmetry": "E2u", "allowed_in": "neither Raman nor infrared", "gruneisen_parameter": 2.83, "slope_cm-1_per_GPa": 6.0, "kinetic_energy_and_motion": "N 89%; stretches Zn–N"}, {"frequency_cm-1": 353, "symmetry": "A2u", "allowed_in": "infrared", "gruneisen_parameter": 2.13, "slope_cm-1_per_GPa": 4.8, "kinetic_energy_and_motion": "N 78%, Y 17%"}, {"frequency_cm-1": 399, "symmetry": "E2g", "allowed_in": "Raman", "gruneisen_parameter": 2.08, "slope_cm-1_per_GPa": 5.3, "kinetic_energy_and_motion": "N 98%; stretches Zn–N"}, {"frequency_cm-1": 400, "symmetry": "E1g", "allowed_in": "Raman", "gruneisen_parameter": 2.08, "slope_cm-1_per_GPa": 5.3, "kinetic_energy_and_motion": "N 98%; stretches Zn–N"}, {"frequency_cm-1": 504, "symmetry": "E1u", "allowed_in": "infrared", "gruneisen_parameter": 1.65, "slope_cm-1_per_GPa": 5.3, "kinetic_energy_and_motion": "N 83%, Zn 17%; stretches Zn–N"}, {"frequency_cm-1": 504, "symmetry": "E2g", "allowed_in": "Raman", "gruneisen_parameter": 1.65, "slope_cm-1_per_GPa": 5.3, "kinetic_energy_and_motion": "N 83%, Zn 17%; stretches Zn–N"}, {"frequency_cm-1": 519, "symmetry": "B1g", "allowed_in": "neither Raman nor infrared", "gruneisen_parameter": 0.96, "slope_cm-1_per_GPa": 3.2, "kinetic_energy_and_motion": "N 98%"}, {"frequency_cm-1": 520, "symmetry": "A1g", "allowed_in": "Raman", "gruneisen_parameter": 0.94, "slope_cm-1_per_GPa": 3.1, "kinetic_energy_and_motion": "N 96%"}, {"frequency_cm-1": 537, "symmetry": "B2u", "allowed_in": "neither Raman nor infrared", "gruneisen_parameter": 1.04, "slope_cm-1_per_GPa": 3.6, "kinetic_energy_and_motion": "N 86%"}, {"frequency_cm-1": 602, "symmetry": "A2u", "allowed_in": "infrared", "gruneisen_parameter": 1.62, "slope_cm-1_per_GPa": 6.2, "kinetic_energy_and_motion": "N 93%; stretches Zn–N"}, {"frequency_cm-1": 627, "symmetry": "B1g", "allowed_in": "neither Raman nor infrared", "gruneisen_parameter": 1.63, "slope_cm-1_per_GPa": 6.5, "kinetic_energy_and_motion": "N 91%; stretches Zn–N"}], "bulk_modulus_GPa": 156, "percent_change_of_axes_for_1_percent_of_volume": {"a": 0.31, "c": 0.37}}, "structure": {"cell": {"a": 3.4, "c": 17.219}, "sites": [["Y", "2a", 0, 0, 0], ["Zn", "2c", "1/3", "2/3", 0.25], ["Zn", "4f", "1/3", "2/3", 0.6329], ["N", "2d", "1/3", "2/3", 0.75], ["N", "4f", "1/3", "2/3", 0.0802]], "relaxed_in": "r²SCAN", "starting_structure": "a guess, made by putting other elements into a structure that a learned potential had relaxed, and scaling its cell"}, "ground_state": {"method": "r²SCAN", "program": "dft", "energy_above_hull_meV_per_atom": 0, "magnetic_order": "none"}, "notes_on_the_results": {"notes": ["A separate calculation of its harmonic spectrum, by frozen waves, found no imaginary mode at its own wavevectors.", "The remaining notes are on the crystal's structure and ground state.", "At its size, the gap in r²SCAN is typically 20 to 40% too narrow, by our tests, and can be under half the real one."]}, "run_times": {"this_property": ["r²SCAN relaxation in a fixed cell, 5 runs (14 atoms, 363 k-points): from 7 s (1 step) to 9 s (3 steps) on 16 vCPUs (AMD EPYC), summing to 40 s.", "r²SCAN DFPT Γ-point phonons with their ground state, 4 runs (14 atoms): from 37 s (162 k-points) to 95 s (675 k-points) on 16 vCPUs (AMD EPYC), summing to 4.8 min.", "Together these used 87 vCPU-minutes."]}}